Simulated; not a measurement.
{"formula": "Sc3OsC4", "space_group": "Immm", "property": "orbital make-up of the electronic states", "method": {"name": "r²SCAN, with Löwdin's projections of the states", "program": "our DFT code", "known_error": "In our tests on 61 crystals, our DFT code and VASP agreed within 0.05 eV on a centre and 1 point on a share nine times in ten, but another choice of orbitals often changes a share by 10 to 60% of itself, and typically moves a centre by 0.1 eV, or by 0.3 for an early metal's d and 0.7 for a metal's p."}, "notes": ["Our DFT code projects the states on free atoms' orbitals, made orthogonal by Löwdin's method, and our own script averages over energy, so counts and shares are approximate.", "A shell's centre is the mean energy of the middle 80% of its filled states, over all its element's atoms, and its marks are the means around their 10% and 90% points. Its count includes its share of the bonds, so a formally empty shell has one too.", "Energies are from the Fermi level, and states are counted down to −12 eV, or −17 for Sc 3d and C 2p. A shell may have gaps between its marks, so its centre is a mean and needn't be a level. Weight in a distant band can pull a mark far out, and the centre too.", "Densities of states are of both spins, and are converged to about 5%, except beside narrow peaks and in dips. Those at the Fermi level are averaged over about 0.1 eV, so beside a steep edge they take in its tail.", "The rest of the states lies in shells that aren't named, such as most elements' outer s, or in no orbital, as between the atoms. Most metals' empty p shells aren't projected on, so their neighbours' counts and shares take in part of that weight.", "The d shell of Sc is wide enough to take in part of the neighbours' states, so its weight in the filled states and at the Fermi level can be too high.", "These states are calculated without spin–orbit coupling, which would split Os 5d."], "values": {"filled_shells": {"Sc 3d": {"electrons_per_atom": 1.8, "centre_eV": -3.32, "lower_mark_eV": -9.2, "upper_mark_eV": -0.8}, "Os 5d": {"electrons_per_atom": 6.8, "centre_eV": -3.31, "lower_mark_eV": -6.6, "upper_mark_eV": -1.1}, "C 2p": {"electrons_per_atom": 3.3, "centre_eV": -4.81, "lower_mark_eV": -9.5, "upper_mark_eV": -1.4}}, "states_at_the_fermi_level_per_eV_per_atom": 0.28, "mean_states_per_eV_per_atom_in_ranges_from_the_fermi_level": {"−1.5 to 0 eV": 0.39, "−0.3 to 0 eV": 0.26, "0 to 0.3 eV": 0.32, "0 to 1.5 eV": 0.33}, "shares_at_the_fermi_level_percent": {"C 2p": 37, "Sc 3d": 32, "Os 5d": 25, "the rest": 5}, "states_at_the_fermi_level_per_eV_per_atom_of_its_element": {"Sc 3d": 0.25, "Os 5d": 0.57, "C 2p": 0.21}}, "structure": {"cell": {"a": 3.34, "b": 4.473, "c": 12.345}, "sites": [["Sc", "2a", 0, 0, 0], ["Sc", "4j", 0.5, 0, 0.3092], ["Os", "2c", 0.5, 0.5, 0], ["C", "8l", 0, 0.3392, 0.3717]], "relaxed_in": "r²SCAN", "starting_structure": "a measured one from the Crystallography Open Database"}, "ground_state": {"method": "r²SCAN", "program": "our DFT code", "energy_above_hull_meV_per_atom": 2, "magnetic_order": "none"}, "notes_on_the_results": {"notes": ["Within 1.5 eV of the Fermi level the density of states, per eV and atom and averaged over about 0.1 eV, is highest (0.64) at −1.45 eV. Within 1.5 eV of the Fermi level it is lowest (0.13) at −0.40 eV."]}, "run_times": {"this_property": ["Our DFT code, r²SCAN single point with density of states (8 atoms, 11×11×11 k-mesh, 20×20×20 k-mesh for the density of states): 25 s on 16 vCPUs (AMD EPYC)."]}}